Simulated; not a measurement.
{"formula": "La2NiGa3", "space_group": "Cm", "property": "orbital make-up of the electronic states", "method": {"name": "r²SCAN, with Löwdin's projections of the states", "program": "our DFT code", "known_error": "In our tests on 61 crystals, our DFT code and VASP agreed within 0.05 eV on a centre and 1 point on a share nine times in ten, but another choice of orbitals often changes a share by 10 to 60% of itself, and typically moves a centre by 0.1 eV, or by 0.3 for an early metal's d and 0.7 for a metal's p."}, "notes": ["Our DFT code projects the states on free atoms' orbitals, made orthogonal by Löwdin's method, and our own script averages over energy, so counts and shares are approximate.", "A shell's centre is the mean energy of the middle 80% of its filled states, over all its element's atoms, and its marks are the means around their 10% and 90% points. Its count includes its share of the bonds, so a formally empty shell has one too.", "Energies are from the Fermi level, and states are counted down to −12 eV, or −17 for La 5d, Ga 4s and Ga 4p. A shell may have gaps between its marks, so its centre is a mean and needn't be a level. Weight in a distant band can pull a mark far out, and the centre too.", "Densities of states are of both spins, and are converged to about 5%, except beside narrow peaks and in dips. Those at the Fermi level are averaged over about 0.1 eV, so beside a steep edge they take in its tail.", "The rest of the states lies in shells that aren't named, such as most elements' outer s, or in no orbital, as between the atoms. Most metals' empty p shells aren't projected on, so their neighbours' counts and shares take in part of that weight.", "The d shell of La is wide enough to take in part of the neighbours' states, so its weight in the filled states and at the Fermi level can be too high.", "The f shell of La is empty in the free atom, so its count is mixed in from other states, and its weight in the filled states and at the Fermi level depends much on the projection."], "values": {"filled_shells": {"La 5d": {"electrons_per_atom": 2.2, "centre_eV": -2.19, "lower_mark_eV": -6.4, "upper_mark_eV": -0.2}, "La 4f": {"electrons_per_atom": 0.2, "centre_eV": -1.31, "lower_mark_eV": -4.0, "upper_mark_eV": -0.2}, "Ni 3d": {"electrons_per_atom": 8.8, "centre_eV": -1.44, "lower_mark_eV": -2.2, "upper_mark_eV": -0.6}, "Ga 4s": {"electrons_per_atom": 1.1, "centre_eV": -6.2, "lower_mark_eV": -8.0, "upper_mark_eV": -2.9}, "Ga 4p": {"electrons_per_atom": 2.1, "centre_eV": -2.23, "lower_mark_eV": -6.3, "upper_mark_eV": -0.4}}, "states_at_the_fermi_level_per_eV_per_atom": 0.67, "mean_states_per_eV_per_atom_in_ranges_from_the_fermi_level": {"−1.5 to 0 eV": 1.07, "−0.3 to 0 eV": 0.92, "0 to 0.3 eV": 0.39, "0 to 1.5 eV": 0.58}, "shares_at_the_fermi_level_percent": {"La 5d": 35, "Ga 4p": 34, "Ni 3d": 18, "La 4f": 4, "Ga 4s": 3, "the rest": 6}, "states_at_the_fermi_level_per_eV_per_atom_of_its_element": {"La 5d": 0.71, "La 4f": 0.09, "Ni 3d": 0.71, "Ga 4s": 0.038, "Ga 4p": 0.45}}, "structure": {"cell": {"a": 10.493, "b": 4.558, "c": 7.404, "beta": 133.39}, "sites": [["La", "2a", 0, 0, 0], ["La", "2a", 0.4973, 0, 0.5937], ["Ni", "2a", 0.1746, 0, 0.553], ["Ga", "2a", 0.2963, 0, 0.9832], ["Ga", "2a", 0.6818, 0, 0.4027], ["Ga", "2a", 0.8194, 0, 0.2023]], "relaxed_in": "r²SCAN", "starting_structure": "a calculated one from the Alexandria database"}, "ground_state": {"method": "r²SCAN", "program": "our DFT code", "energy_above_hull_meV_per_atom": 86, "magnetic_order": "none"}, "notes_on_the_results": {"notes": ["Within 1.5 eV of the Fermi level the density of states, per eV and atom and averaged over about 0.1 eV, is highest (1.80) at −1.30 eV. It stays above half of that from −2.12 to −0.98 eV, which reaches beyond those 1.5 eV. Within 1.5 eV of the Fermi level it is lowest (0.17) at +0.40 eV."]}, "run_times": {"this_property": ["Our DFT code, r²SCAN single point with density of states (6 atoms, 9×9×9 k-mesh, 17×17×17 k-mesh for the density of states): 1.8 min on 16 vCPUs (AMD EPYC)."]}}